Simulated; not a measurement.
{"material": "P-6m2 MoP(10-11) on Pnma NiGe(001)", "family": "joints between two conductors", "design": {"substrate": "NiGe", "film": "MoP", "fit": 1}, "method": "One abrupt interface between two stoichiometric slabs in vacuum, at 0 K, with the film strained to the substrate. Indices are on the axes of each space group's standard setting. Each crystal was relaxed beforehand in r²SCAN+rVV10 in VASP. The learned potential PET-MAD ranked its faces and endings, and with D3 chose the arrangement, and but for magnetic metals and some other magnets set the film's thinning and inner displacements and each slab's far face, which DFT holds as they are. r²SCAN+rVV10 in our DFT code (PAW, 480 eV, dipole correction) relaxed up to 6 Å on each side of the interface, and the same atoms of each slab alone, for up to three pairs of endings. The values are those of the pair with the highest work of separation less the cost of its two cuts, which is the potential's less what the bare slabs gain in DFT.", "check_against_measurements": {"summary": "The works were compared with published values for 30 pairs. The 6 pairs of solid elements, whose values rest on estimated surface energies, were 0.27 J/m² off (root mean square), but the 24 of a metal on a carbide, nitride or boride, mostly measured as liquid drops and then raised by 28% (the median by which the solid metals' calculated surface energies exceed their liquids' measured surface tensions), were 1.3 J/m² too high on average, and their differences hardly beat predicting none (1.15 against 1.26 J/m²). The work functions of 41 faces, nearly all of elements, were 0.31 eV off, and 0.11 eV too low on average. Works between other compounds, and the distance, are unchecked. About a fifth of the library was added after this comparison: most of its magnets, ordered alloys and semimetals, every crystal of over 24 atoms, and those with Pr, Nd or a noble gas.", "properties": {"work of separation": {"bar": "missed, with an error in a change of 1.18 J/m², against a bar of 0.45 and 1.44 for predicting no change", "least_change_taken_as_resolved": "1.45 J/m²"}, "contact potential": {"bar": "missed, with an error in a change of 0.41 eV, against a bar of 0.30 and 0.82 for predicting no change", "least_change_taken_as_resolved": "0.45 eV"}}}, "warnings": ["Nothing tests how far the two crystals would react in time, or whether this interface could be grown. Other faces, endings or oxygen contents can give very different values."], "substrate": {"formula": "NiGe", "space_group": "Pnma", "lattice_lengths_A": [5.315, 3.426, 5.777], "face": "(001)", "cells_in_the_ending": 1, "outer_planes_before_relaxing": "Ge, Ni at 0.6 Å, Ni at 1.3 Å, Ge at 1.9 Å", "on_the_relaxed_bare_face": "each element's outermost atom lies at a depth of 0.0 Å for Ge and 0.8 Å for Ni", "bare_work_function_eV": 4.55}, "film": {"formula": "MoP", "space_group": "P-6m2", "lattice_lengths_A": [3.229, 3.229, 3.18], "face": "(10-11)", "cells_in_the_ending": 1, "outer_planes_before_relaxing": "Mo, P at 0.4 Å, Mo at 2.1 Å, P at 2.5 Å", "on_the_relaxed_bare_face": "each element's outermost atom lies at a depth of 0.0 Å for P and 0.1 Å for Mo", "note": "The lattice lengths are the unstrained crystal's, and the bare levels the strained film's.", "bare_work_function_eV": 4.59}, "fit": "4 cells of MoP(10-11) on 3 of NiGe(001), with [1-210] along [1-10], in 54.6 Å² and 96 atoms; the film is strained by +5.0% and −4.9% in the plane and +0.3% along its normal", "values": {"work_of_separation_J_per_m2": 2.84, "shortest_distance_across_A": 2.35, "contact_potential_eV": 0.04}, "standard_errors": {}, "definitions": {"work_of_separation_J_per_m2": "The energy to part the interface into two relaxed slabs, with the film still strained.", "shortest_distance_across_A": "The shortest distance between an atom of the substrate and one of the film.", "contact_potential_eV": "The film's work function less the substrate's, on the bare faces that join."}, "search": ["the learned potential PET-MAD, with D3's dispersion, relaxed 32 placings, and has a work of separation of 2.95 J/m² for this one", "NiGe ends, before relaxing and in one cell of its face, in Ge, Ni at 0.6 Å, Ni at 1.3 Å, Ge at 1.9 Å", "MoP ends, before relaxing and in one cell of its face, in Mo, P at 0.4 Å, Mo at 2.1 Å, P at 2.5 Å"], "other_endings": [], "bonding": "shortest distance across 2.35 Å (P–Ni, the film's atom first); contacts within 1.17 times their covalent radii and 0.7 Å of both atoms' shortest: P–Ni 3.7 per nm² at 2.35–2.40 Å, P–Ge 3.7 per nm² at 2.42–2.64 Å, Mo–Ge 9.2 per nm² at 2.52–2.88 Å, Mo–Ni 12.8 per nm² at 2.62–3.16 Å", "structure": {"cell_A": [[3.426, 5.315, 0.0], [-6.851, 5.315, 0.0], [0.0, 0.0, 35.84]], "symbols": "Ge Ni Ni Ge Ge Ni Ni Ge Ge Ni Ni Ge Ge Ni Ni Ge Ge Ni Ni Ge Ge Ni Ni Ge Ge Ni Ni Ge Ge Ni Ni Ge Ge Ni Ni Ge Ge Ni Ni Ge Ge Ni Ni Ge Ge Ni Ni Ge P Mo P Mo P Mo P Mo P Mo P Mo P Mo P Mo P Mo P Mo P Mo P Mo P Mo P Mo P Mo P Mo P Mo P Mo P Mo P Mo P Mo P Mo P Mo P Mo", "substrate_atoms": 48, "positions_from_the_learned_potential_A": [[-2.56, 6.93, 6.52], [-0.85, 5.44, 7.07], [-0.85, 8.03, 7.65], [-2.57, 9.6, 8.18], [-0.85, 6.37, 9.28], [-2.57, 7.96, 9.85], [-5.99, 5.28, 10.5], [-4.28, 3.68, 11.13], [-2.6, 6.95, 12.11], [-0.84, 5.36, 12.72], [-0.89, 7.98, 13.36], [-2.57, 9.59, 14.06], [-0.96, 6.33, 15.01], [-2.71, 7.93, 15.65], [-5.79, 5.24, 16.47], [-4.17, 3.35, 16.65], [0.86, 1.62, 6.52], [-4.28, 5.44, 7.07], [-4.28, 8.03, 7.65], [0.86, 4.29, 8.18], [-4.28, 6.37, 9.28], [0.86, 2.65, 9.85], [0.86, 5.28, 10.5], [-4.28, 8.99, 11.13], [0.85, 1.64, 12.1], [-4.33, 5.35, 12.74], [-4.31, 8.01, 13.41], [0.85, 4.32, 14.05], [-4.32, 6.31, 15.0], [0.95, 2.63, 15.66], [0.72, 5.34, 16.38], [-4.27, 9.16, 16.86], [0.86, 6.93, 6.52], [2.57, 5.44, 7.07], [-0.85, 2.71, 7.65], [-2.57, 4.29, 8.18], [-0.85, 1.05, 9.28], [-2.57, 2.65, 9.85], [-2.57, 5.28, 10.5], [-0.86, 3.68, 11.13], [0.89, 6.95, 12.15], [2.59, 5.34, 12.81], [-0.8, 2.64, 13.42], [-2.58, 4.31, 13.9], [-0.75, 0.97, 15.19], [-2.55, 2.51, 15.29], [-2.66, 5.27, 16.22], [-0.98, 3.65, 16.52], [-3.08, 8.04, 29.32], [1.85, 4.34, 28.82], [3.21, 5.27, 27.17], [-2.99, 8.1, 26.82], [-1.66, 9.07, 25.08], [3.26, 5.27, 24.72], [-3.98, 8.89, 22.97], [-1.62, 9.07, 22.65], [2.28, 6.04, 20.85], [-3.93, 8.91, 20.54], [-2.52, 9.87, 18.76], [-3.62, 4.79, 18.63], [-0.51, 4.05, 29.32], [-2.43, 5.67, 28.82], [-1.07, 6.6, 27.17], [-0.42, 4.11, 26.82], [0.91, 5.08, 25.08], [-1.02, 6.6, 24.72], [-1.39, 4.89, 22.97], [0.96, 5.1, 22.63], [-2.02, 7.37, 20.88], [-1.33, 4.93, 20.52], [-0.01, 5.87, 18.58], [2.4, 6.05, 18.51], [-4.79, 5.38, 29.32], [0.14, 1.68, 28.82], [1.5, 2.62, 27.17], [-4.7, 5.44, 26.82], [-3.37, 6.41, 25.08], [1.55, 2.61, 24.72], [-5.68, 6.22, 22.98], [-3.33, 6.43, 22.65], [0.57, 3.39, 20.9], [-5.63, 6.25, 20.56], [-4.32, 7.15, 18.71], [-1.95, 7.33, 18.53], [1.2, 6.71, 29.32], [-0.72, 8.33, 28.82], [-2.79, 3.95, 27.17], [1.29, 6.77, 26.82], [-0.8, 2.42, 25.08], [-2.73, 3.94, 24.72], [0.32, 7.55, 22.97], [-0.76, 2.43, 22.64], [-3.69, 4.71, 20.95], [0.33, 7.55, 20.54], [-1.72, 3.18, 18.81], [0.67, 3.4, 18.53]], "relaxed_positions_A": [[-2.56, 6.93, 6.52], [-0.85, 5.44, 7.07], [-0.85, 8.03, 7.65], [-2.57, 9.6, 8.18], [-0.85, 6.37, 9.28], [-2.57, 7.96, 9.85], [-5.99, 5.28, 10.5], [-4.28, 3.68, 11.13], [-2.58, 6.95, 12.12], [-0.82, 5.35, 12.73], [-0.85, 7.97, 13.36], [-2.54, 9.58, 14.06], [-0.93, 6.32, 15.03], [-2.66, 7.91, 15.64], [-5.84, 5.18, 16.49], [-4.11, 3.37, 16.66], [0.86, 1.62, 6.52], [-4.28, 5.44, 7.07], [-4.28, 8.03, 7.65], [0.86, 4.29, 8.18], [-4.28, 6.37, 9.28], [0.86, 2.65, 9.85], [0.86, 5.28, 10.5], [-4.28, 8.99, 11.13], [0.85, 1.64, 12.11], [-4.31, 5.35, 12.74], [-4.3, 8.01, 13.4], [0.86, 4.3, 14.06], [-4.37, 6.34, 15.02], [0.83, 2.62, 15.69], [0.77, 5.31, 16.37], [-4.28, 9.05, 16.85], [0.86, 6.93, 6.52], [2.57, 5.44, 7.07], [-0.85, 2.71, 7.65], [-2.57, 4.29, 8.18], [-0.85, 1.05, 9.28], [-2.57, 2.65, 9.85], [-2.57, 5.28, 10.5], [-0.86, 3.68, 11.13], [0.9, 6.95, 12.14], [2.59, 5.32, 12.81], [-0.8, 2.64, 13.42], [-2.57, 4.32, 13.93], [-0.75, 0.93, 15.18], [-2.51, 2.49, 15.3], [-2.69, 5.37, 16.24], [-1.04, 3.75, 16.57], [-3.03, 8.0, 29.37], [1.91, 4.3, 28.87], [3.26, 5.23, 27.22], [-2.93, 8.06, 26.88], [-1.61, 9.02, 25.13], [3.32, 5.23, 24.78], [-3.95, 8.87, 22.99], [-1.58, 9.08, 22.7], [2.27, 6.09, 20.88], [-3.93, 8.99, 20.55], [-2.53, 9.96, 18.78], [-3.62, 4.85, 18.64], [-0.46, 4.01, 29.37], [-2.38, 5.63, 28.87], [-1.02, 6.56, 27.22], [-0.36, 4.07, 26.88], [0.96, 5.04, 25.13], [-0.96, 6.56, 24.78], [-1.37, 4.88, 22.99], [0.99, 5.11, 22.68], [-2.03, 7.44, 20.92], [-1.32, 5.02, 20.53], [-0.03, 5.93, 18.55], [2.38, 6.11, 18.49], [-4.74, 5.34, 29.37], [0.19, 1.64, 28.87], [1.55, 2.58, 27.22], [-4.65, 5.4, 26.88], [-3.32, 6.37, 25.13], [1.61, 2.57, 24.78], [-5.66, 6.2, 23.01], [-3.29, 6.44, 22.69], [0.56, 3.43, 20.93], [-5.63, 6.32, 20.59], [-4.32, 7.22, 18.75], [-1.96, 7.41, 18.54], [1.26, 6.67, 29.37], [-0.66, 8.28, 28.87], [-2.73, 3.9, 27.22], [1.35, 6.73, 26.88], [-0.75, 2.38, 25.13], [-2.68, 3.9, 24.78], [0.34, 7.53, 23.0], [-0.73, 2.43, 22.69], [-3.69, 4.75, 20.98], [0.33, 7.61, 20.56], [-1.72, 3.24, 18.84], [0.67, 3.45, 18.54]], "largest_force_eV_per_A": 0.037}, "run_times": ["structure search with the learned potential PET-MAD and D3 (96 atoms): 137 s on 16 vCPUs (AMD EPYC).", "r²SCAN+rVV10 relaxation of a slab in our DFT code, 3 runs (48 to 96 atoms): 60 to 167 s each on 16 vCPUs (Intel Xeon).", "r²SCAN+rVV10 single point of a slab in our DFT code, 3 runs (48 to 96 atoms): 36 to 221 s each on 16 vCPUs (Intel Xeon)."]}